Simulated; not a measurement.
{"formula": "Cd4Te3Se", "space_group": "Pmm2", "property": "band gap", "method": {"name": "HSE06, without phonons or spin–orbit coupling, but for the values that name the coupling", "program": "dft", "known_error": "In our tests on 150 semiconductors to which it gave 1 to 4 eV, HSE06 missed the measured gap by 0.3 eV on average, and was up to about 1 eV too narrow in ionic ones."}, "notes": ["The change that spin–orbit coupling makes to the gap is from HSE06 made self-consistent with it.", "In our tests on 16 gaps under 4 eV, HSE06 with the coupling was 0.2 eV narrower than measured on average, and it can be 1 eV narrower in an ionic crystal."], "caution": "The crystal's structure or ground state is in some doubt; see the notes after the results.", "structure": {"cell": {"a": 4.538, "b": 9.083, "c": 6.397}, "sites": [["Cd", "1a", 0, 0, 0], ["Cd", "1b", 0, 0.5, 0.0345], ["Cd", "2h", 0.5, 0.2619, 0.4997], ["Te", "1c", 0.5, 0, 0.2599], ["Te", "2g", 0, 0.258, 0.7591], ["Se", "1d", 0.5, 0.5, 0.2576]], "relaxed_in": "r²SCAN+rVV10", "starting_structure": "a calculated one from the Materials Project"}, "values": {"band_gap_eV": 1.39, "gap_type": "direct", "valence_top_at": "Γ", "conduction_bottom_at": "Γ", "least_direct_gap_eV": 1.39, "band_gap_with_spin_orbit_eV": 1.15, "least_direct_gap_with_spin_orbit_eV": 1.15}, "ground_state": {"method": "r²SCAN+rVV10", "program": "dft", "energy_above_hull_meV_per_atom": 8, "band_gap_eV": 0.98, "band_gap_with_spin_orbit_eV": 0.77, "magnetic_order": "none"}, "notes_on_the_results": {"notes": ["The remaining notes are on the crystal's structure and ground state.", "Learned potentials relaxed some other structures of this formula and put them higher, and DFT didn't calculate them, so one may still be lower."]}, "run_times": {"this_property": ["HSE06 single point with band energies (8 atoms, 72 k-points, bands at 1 k-point): 79 s on 16 vCPUs (AMD EPYC).", "HSE06 single point (8 atoms, 18 k-points): 26 s on 16 vCPUs (AMD EPYC).", "HSE06+SOC single point (8 atoms, 18 k-points): 2.1 min on 16 vCPUs (AMD EPYC).", "Together these used 61 vCPU-minutes."]}}